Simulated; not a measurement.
{"subject": "A step of wet etching: the Mo–N bond of MoO₂(OH)–NHMoO₂OH, attacked in water by H₃PO₄, with 3 further water molecules", "context": "The cluster is a free molecule that stands for one site of the oxidised surface of a nitride of Mo, with no lattice to hold it. A metal starts with at most four neighbours here, fewer than it has in many solids, and so may react far more easily than its film. Its levels include its uptake of water, which is taken to be fast, so they aren't like for like with a nonmetal's. It can take up only the case's own few waters, which it shares with any second metal, so it may still have too few. The etchant is met in hot phosphoric acid. Clusters and etchants are crossed systematically, so this needn't be a workable etch, and one step's rate isn't a film's etch rate.", "cluster_smiles": "[O]=[Mo](=[O])([OH])[NH:2][Mo:1](=[O])(=[O])[OH]", "etchant_smiles": "[OH:3]P(O)(O)=O", "numbered_atoms": "1 is the centre, 2 leaves it, and 3 or an atom like it attacks. Protons on N, O, S and halogens are free to move, so the names are of the starting forms.", "total_charge": 0, "method": {"search": "A learned potential (OrbMol-v2), with a correction for the solvent that we fitted to DFT, searched at random for the complexes, intermediates and saddles, with protons passing directly or by way of the other molecules. It kept only paths on which the named etchant breaks the named bond, though a water may bind the centre too, and which leave the cluster's other bonds whole. So an attack by another of the molecules, on another bond or on a capping group may be faster. It also left out structures with a further bridge to a metal, which can be much lower. Most of that search ran on a quicker network that we taught to copy the potential, which then refined the lowest. A second search tried more of the waters on each metal, and other ways of sharing them and their protons, at the minima and saddles of the likelier paths, and a third did so again at those that then seemed to decide the barrier. DFT converged those that seemed clearly lower, and ωB97M-V chose among them. B3LYP-D4 binds each of a metal's ligands about 10 kJ/mol more weakly than ωB97M-V. That, and its liking for H₃O⁺, were then allowed for in choosing those forms, the paths and the side wells. All structures are closed shells, so no path by way of radicals, or of the solid's own electrons and holes, was searched.", "structures_and_vibrations": "B3LYP-D4 in PySCF, in a C-PCM continuum of water with SMD's radii (but at least 2 Å for metals), then converged the lowest candidates, followed each saddle downhill to both its ends by relaxations in short steps, and gave the vibrations, by differences of its forces. Its basis is def2-SVP on H to F, and def2-TZVP on heavier atoms without the main groups' f functions, with diffuse functions on N, chalcogens and halogens. Every structure, vibration and energy here is from DFT or beyond. ", "energies": "Final energies are single points by PySCF, in the def2-TZVPD basis with density fitting, in SMD's continuum of water at 25 °C, with SMD18's radii for Br and I and at least 2 Å for each metal. Elements past Kr have def2's scalar-relativistic core potentials, and there is no other relativity, no spin–orbit coupling and no counterpoise correction. The second continuum is C-PCM, with 1.2 times the van der Waals radii (1.32 Å for H, and at least 2.4 Å for metals) and no surface tensions. The values in a vacuum are on the same structures. There most ions with two or more negative charges don't bind their last electrons, which only the basis holds in. CCSD(T) is a composite estimate of its basis limit in a vacuum, with ωB97M-V's solvation energy added: Hartree–Fock in quadruple zeta, MP2's correlation extrapolated from triple and quadruple zeta (both by PySCF), and Psi4's DLPNO-CCSD(T) less its local MP2 in triple zeta, with its normal cut-offs, but for a tight one on pairs and looser ones on triples. The bases are jun-cc-pV(n+d)Z for H, B to F and Al to Cl, cc-pwCVnZ for the d block, and aug-cc-pwCVnZ less its highest diffuse shell for the heavier p block, with core potentials from Cu on. The d block's outer cores and the heavier p block's d shells are correlated, and other cores are frozen. On 14 small reactions of ours, the local approximation was 0.014 eV (0.6% of their mean size) from canonical CCSD(T) on average, and at most 0.04 eV (3%), and bound every complex a little too weakly.", "charges_and_bond_orders": "Charges, Wiberg's bond orders (both in intrinsic atomic orbitals) and frontier levels are ωB97M-V's in SMD. Atoms are numbered by their lines in that point's own structure, and angles are in degrees.", "free_energies": "A free energy adds to each method's energy the zero-point and thermal terms of a rigid rotor and harmonic oscillator, with Grimme's free-rotor entropy for soft modes, at 1 mol/L. Each state is the lowest arrangement that was found for it, with no symmetry number or entropy of conformers, so values are for one bond. Changes of conformer and of hydrogen bonds, the moves of protons away from an intermediate's centre or within the reactants' and products' complexes, and a metal's uptake of water are all taken to be fast.", "barriers_and_rates": "The barrier is the largest rise in free energy along the path, from the separate reactants, their complex, or any intermediate that is reached before that rise's top. B3LYP-D4, with estimated thermal terms, judges which minima off the path are so reached. But where such a minimum seemed deep enough to raise the barrier, and its way in lay within about 30 kJ/mol of that top, ωB97M-V at 25 °C settles it for all methods. Every method's barrier is along the path that is lowest by ωB97M-V, which needn't be its own lowest. Rates are Eyring's, with no tunnelling or recrossing. The continuum is that of pure water at 25 °C at every temperature, which is a rough stand-in for a hot or concentrated bath, and its own entropy is counted in the energy. Bringing molecules together costs a gas's entropy here, so a barrier from the separate reactants probably grows too fast with temperature, by roughly 15 kJ/mol in 100 K, and these rates give no reliable activation energy."}, "known_errors": "These calculations missed their check against measurements, in every method. On 31 measured rates of molecules in water, ωB97M-V's barriers are 13 kJ/mol (17%) off on average, which is over a hundredfold in rate. It orders 49 of 53 clearly different pairs of molecules' rates rightly, but its differences are about as far off as the measured ones are large. Against 19 etch rates of Si, Ge and their compounds, each taken as one site's barrier, it's 27 kJ/mol (30%) off, and orders only 16 of 21 clear pairs rightly, so it doesn't predict selectivities. Its 22 activation energies are 30 kJ/mol (51%) too low on average. No molecule tested an oxidation, fluoride's attack on Si, or any bond of Si or Ge but Si–O, and nothing tested HfO₂, ZrO₂, a low-k film or any III–V compound but AlN. For metals, ωB97M-V's barriers are 15 kJ/mol (29%) too low on average for eight exchanges on dissolved Al and Ga. Against nine etch rates of metals' oxides they are 44 (54%) too low, and order only 8 of 14 clear pairs rightly. In our own tests, three new searches in place of the one, with an earlier and less thorough way of following them up, moved 102 barriers by 4 kJ/mol (6%) on average, 13 of them by over 10, and by at most 26. Converging and vibrating the structures again in a triple-zeta basis on every atom moved 21 smaller cases' barriers by 1.2 kJ/mol (1.4%) on average, and by at most 4. The forces leave out the grid's response. Adding it, on a finer grid, moved 34 structures' free energies by 0.3 kJ/mol on average (0.4% of a typical barrier), and by at most 3.", "separate_reactants": {"about": "The zero of every level is the cluster alone at 1 mol/L, and the etchant together with its waters at 1 mol/L, each in the continuum. Its metal has taken up no more water there, so the other levels include any that it then binds.", "cluster": {"centre": "Mo6", "centre's_charge": 1.9, "centre's_neighbours": [{"atoms": "Mo6–N5", "group": "NH(Mo), which leaves", "length_ang": 1.949, "bond_order": 0.83, "charge": -0.98, "hydrogen_bonds_accepted": 0}, {"atoms": "Mo6–O7", "group": "O", "length_ang": 1.699, "bond_order": 1.72, "charge": -0.62, "hydrogen_bonds_accepted": 0, "angle_from_the_leaving_atom": 108}, {"atoms": "Mo6–O8", "group": "O", "length_ang": 1.699, "bond_order": 1.72, "charge": -0.62, "hydrogen_bonds_accepted": 0, "angle_from_the_leaving_atom": 108}, {"atoms": "Mo6–O9", "group": "OH", "length_ang": 1.877, "bond_order": 0.84, "charge": -0.78, "hydrogen_bonds_accepted": 0, "angle_from_the_leaving_atom": 111}], "highest_filled_eV": -10.605, "lowest_empty_eV": -0.742}, "etchant_with_its_waters": {"molecules": "H₃PO₄ + 3 H₂O", "highest_filled_eV": -11.023, "imaginary_modes_counted_as_real_per_cm": ["14i"]}}, "mechanism": "binding first: the metal takes a new group, beside its waters or in place of one, and the bond breaks afterwards", "lowest_path_found": [{"point": "the reactants' complex", "molecules": "Mo₂H₉NO₉ + H₃PO₄", "free_energy_at_25_C_kJ_per_mol": {"ωB97M-V": -8.6, "PBE0-D3(BJ)": -0.1, "r²SCAN-D4": -16.8, "LC-ωPBE-D3(BJ)": -13.4, "ωB97M-V in C-PCM": -27.5}, "energy_without_thermal_terms_by_ωB97M-V_kJ_per_mol": -102.9, "centre": "Mo6", "centre's_charge": 1.87, "centre's_neighbours": [{"atoms": "Mo6–N5", "group": "NH₂(Mo), which leaves", "length_ang": 2.218, "bond_order": 0.41, "charge": -0.94, "hydrogen_bonds_accepted": 0}, {"atoms": "Mo6–O7", "group": "O", "length_ang": 1.706, "bond_order": 1.71, "charge": -0.59, "hydrogen_bonds_accepted": 1, "angle_from_the_leaving_atom": 90}, {"atoms": "Mo6–O8", "group": "O", "length_ang": 1.695, "bond_order": 1.82, "charge": -0.54, "hydrogen_bonds_accepted": 0, "angle_from_the_leaving_atom": 92}, {"atoms": "Mo6–O9", "group": "OH₂", "length_ang": 2.299, "bond_order": 0.22, "charge": -0.75, "hydrogen_bonds_accepted": 0, "angle_from_the_leaving_atom": 87}, {"atoms": "Mo6–O15", "group": "OH₂", "length_ang": 2.295, "bond_order": 0.22, "charge": -0.74, "hydrogen_bonds_accepted": 0, "angle_from_the_leaving_atom": 74}, {"atoms": "Mo6–O16", "group": "OH", "length_ang": 1.905, "bond_order": 0.81, "charge": -0.78, "hydrogen_bonds_accepted": 0, "angle_from_the_leaving_atom": 157}]}, {"point": "saddle 1", "what": "Between the two ends of its descents, Mo6–O12 forms.", "unstable_mode_per_cm": "36i", "that_mode_mostly_changes": ["Mo6–O12"], "free_energy_at_25_C_kJ_per_mol": {"ωB97M-V": 1.4, "PBE0-D3(BJ)": -1.7, "r²SCAN-D4": -8.6, "LC-ωPBE-D3(BJ)": -9.7, "ωB97M-V in C-PCM": -5.2}, "energy_without_thermal_terms_by_ωB97M-V_kJ_per_mol": -83.1, "centre": "Mo6", "centre's_charge": 1.88, "centre's_neighbours": [{"atoms": "Mo6–N5", "group": "NH₂(Mo), which leaves", "length_ang": 2.216, "bond_order": 0.41, "charge": -0.94, "hydrogen_bonds_accepted": 0}, {"atoms": "Mo6–O7", "group": "O", "length_ang": 1.699, "bond_order": 1.74, "charge": -0.59, "hydrogen_bonds_accepted": 0, "angle_from_the_leaving_atom": 87}, {"atoms": "Mo6–O8", "group": "O", "length_ang": 1.688, "bond_order": 1.82, "charge": -0.54, "hydrogen_bonds_accepted": 0, "angle_from_the_leaving_atom": 94}, {"atoms": "Mo6–O9", "group": "OH₂", "length_ang": 2.138, "bond_order": 0.35, "charge": -0.74, "hydrogen_bonds_accepted": 0, "angle_from_the_leaving_atom": 78}, {"atoms": "Mo6–O12", "group": "OH(P)", "length_ang": 3.032, "bond_order": 0.04, "charge": -0.87, "hydrogen_bonds_accepted": 0, "angle_from_the_leaving_atom": 97}, {"atoms": "Mo6–O16", "group": "OH", "length_ang": 1.897, "bond_order": 0.82, "charge": -0.77, "hydrogen_bonds_accepted": 0, "angle_from_the_leaving_atom": 157}]}, {"point": "intermediate 1", "what": "an intermediate with the bond whole, and a new group other than water on the metal", "molecules": "Mo₂H₈PNO₁₁ + 2 H₂O", "free_energy_at_25_C_kJ_per_mol": {"ωB97M-V": -10.6, "PBE0-D3(BJ)": -11.6, "r²SCAN-D4": -20.6, "LC-ωPBE-D3(BJ)": -22.5, "ωB97M-V in C-PCM": -22.9}, "energy_without_thermal_terms_by_ωB97M-V_kJ_per_mol": -94.3, "centre": "Mo6", "centre's_charge": 1.86, "centre's_neighbours": [{"atoms": "Mo6–N5", "group": "NH₂(Mo), which leaves", "length_ang": 2.204, "bond_order": 0.42, "charge": -0.94, "hydrogen_bonds_accepted": 0}, {"atoms": "Mo6–O7", "group": "O", "length_ang": 1.695, "bond_order": 1.8, "charge": -0.55, "hydrogen_bonds_accepted": 0, "angle_from_the_leaving_atom": 93}, {"atoms": "Mo6–O8", "group": "O", "length_ang": 1.689, "bond_order": 1.84, "charge": -0.53, "hydrogen_bonds_accepted": 0, "angle_from_the_leaving_atom": 93}, {"atoms": "Mo6–O9", "group": "OH₂", "length_ang": 2.27, "bond_order": 0.23, "charge": -0.75, "hydrogen_bonds_accepted": 0, "angle_from_the_leaving_atom": 75}, {"atoms": "Mo6–O12", "group": "OH(P)", "length_ang": 2.396, "bond_order": 0.16, "charge": -0.87, "hydrogen_bonds_accepted": 0, "angle_from_the_leaving_atom": 80}, {"atoms": "Mo6–O16", "group": "OH", "length_ang": 1.921, "bond_order": 0.75, "charge": -0.77, "hydrogen_bonds_accepted": 1, "angle_from_the_leaving_atom": 154}]}, {"point": "saddle 2", "what": "Between the two ends of its descents, H28 moves from O12 to O17.", "unstable_mode_per_cm": "373i", "that_mode_mostly_changes": ["O17–H28", "O12–H28"], "free_energy_at_25_C_kJ_per_mol": {"ωB97M-V": -14.5, "PBE0-D3(BJ)": -17.0, "r²SCAN-D4": -27.0, "LC-ωPBE-D3(BJ)": -27.6, "ωB97M-V in C-PCM": -25.9}, "energy_without_thermal_terms_by_ωB97M-V_kJ_per_mol": -92.0, "note": "By ωB97M-V, with the thermal terms, it lies under a neighbouring minimum, and so is no barrier from that side.", "centre": "Mo6", "centre's_charge": 1.86, "centre's_neighbours": [{"atoms": "Mo6–N5", "group": "NH₂(Mo), which leaves", "length_ang": 2.21, "bond_order": 0.41, "charge": -0.94, "hydrogen_bonds_accepted": 0}, {"atoms": "Mo6–O7", "group": "O", "length_ang": 1.695, "bond_order": 1.79, "charge": -0.55, "hydrogen_bonds_accepted": 0, "angle_from_the_leaving_atom": 93}, {"atoms": "Mo6–O8", "group": "O", "length_ang": 1.69, "bond_order": 1.83, "charge": -0.53, "hydrogen_bonds_accepted": 0, "angle_from_the_leaving_atom": 93}, {"atoms": "Mo6–O9", "group": "OH₂", "length_ang": 2.281, "bond_order": 0.22, "charge": -0.76, "hydrogen_bonds_accepted": 0, "angle_from_the_leaving_atom": 75}, {"atoms": "Mo6–O12", "group": "OH(P)", "length_ang": 2.343, "bond_order": 0.18, "charge": -0.9, "hydrogen_bonds_accepted": 0, "angle_from_the_leaving_atom": 80}, {"atoms": "Mo6–O16", "group": "OH", "length_ang": 1.923, "bond_order": 0.75, "charge": -0.77, "hydrogen_bonds_accepted": 1, "angle_from_the_leaving_atom": 155}], "other_changing_bonds": [{"atoms": "O12–H28", "length_ang": 1.153, "bond_order": 0.47}, {"atoms": "O17–H28", "length_ang": 1.271, "bond_order": 0.36}]}, {"point": "intermediate 2", "what": "an intermediate with the bond whole, and a new group other than water on the metal", "molecules": "Mo₂H₈PNO₁₁ + 2 H₂O", "free_energy_at_25_C_kJ_per_mol": {"ωB97M-V": -41.6, "PBE0-D3(BJ)": -37.5, "r²SCAN-D4": -50.2, "LC-ωPBE-D3(BJ)": -51.6, "ωB97M-V in C-PCM": -69.4}, "energy_without_thermal_terms_by_ωB97M-V_kJ_per_mol": -125.9, "centre": "Mo6", "centre's_charge": 1.87, "centre's_neighbours": [{"atoms": "Mo6–N5", "group": "NH₂(Mo), which leaves", "length_ang": 2.192, "bond_order": 0.42, "charge": -0.94, "hydrogen_bonds_accepted": 0}, {"atoms": "Mo6–O7", "group": "O", "length_ang": 1.707, "bond_order": 1.71, "charge": -0.58, "hydrogen_bonds_accepted": 1, "angle_from_the_leaving_atom": 92}, {"atoms": "Mo6–O8", "group": "O", "length_ang": 1.698, "bond_order": 1.79, "charge": -0.56, "hydrogen_bonds_accepted": 0, "angle_from_the_leaving_atom": 93}, {"atoms": "Mo6–O9", "group": "OH", "length_ang": 1.901, "bond_order": 0.82, "charge": -0.78, "hydrogen_bonds_accepted": 0, "angle_from_the_leaving_atom": 155}, {"atoms": "Mo6–O14", "group": "O(P)", "length_ang": 2.211, "bond_order": 0.25, "charge": -1.01, "hydrogen_bonds_accepted": 0, "angle_from_the_leaving_atom": 74}, {"atoms": "Mo6–O16", "group": "OH₂", "length_ang": 2.322, "bond_order": 0.2, "charge": -0.75, "hydrogen_bonds_accepted": 0, "angle_from_the_leaving_atom": 76}]}, {"point": "held point 1", "what": "No lower saddle was found for this part, in which Mo6–N5 breaks. In its place this is the structure relaxed with N5–Mo6 held apart, from which DFT falls to the bonded side when it's let go.", "force_left_on_that_bond_eV_per_ang": 0.03, "free_energy_at_25_C_kJ_per_mol": {"ωB97M-V": -20.6, "PBE0-D3(BJ)": -21.9, "r²SCAN-D4": -29.6, "LC-ωPBE-D3(BJ)": -28.6, "ωB97M-V in C-PCM": -35.9}, "energy_without_thermal_terms_by_ωB97M-V_kJ_per_mol": -93.5, "centre": "Mo6", "centre's_charge": 1.91, "centre's_neighbours": [{"atoms": "Mo6–N5", "group": "NH₂(Mo), which leaves", "length_ang": 3.629, "bond_order": 0, "charge": -0.88, "hydrogen_bonds_accepted": 0}, {"atoms": "Mo6–O7", "group": "O", "length_ang": 1.7, "bond_order": 1.77, "charge": -0.58, "hydrogen_bonds_accepted": 0, "angle_from_the_leaving_atom": 81}, {"atoms": "Mo6–O8", "group": "O", "length_ang": 1.693, "bond_order": 1.76, "charge": -0.59, "hydrogen_bonds_accepted": 0, "angle_from_the_leaving_atom": 173}, {"atoms": "Mo6–O9", "group": "OH", "length_ang": 1.9, "bond_order": 0.81, "charge": -0.79, "hydrogen_bonds_accepted": 0, "angle_from_the_leaving_atom": 68}, {"atoms": "Mo6–O14", "group": "O(P)", "length_ang": 1.942, "bond_order": 0.59, "charge": -0.92, "hydrogen_bonds_accepted": 0, "angle_from_the_leaving_atom": 69}, {"atoms": "Mo6–O16", "group": "OH₂", "length_ang": 2.327, "bond_order": 0.2, "charge": -0.76, "hydrogen_bonds_accepted": 0, "angle_from_the_leaving_atom": 85}]}, {"point": "the products' complex", "molecules": "MoH₂PO₇⁻ + MoH₈NO₅⁺ + H₂O", "free_energy_at_25_C_kJ_per_mol": {"ωB97M-V": -73.6, "PBE0-D3(BJ)": -69.6, "r²SCAN-D4": -83.0, "LC-ωPBE-D3(BJ)": -82.2, "ωB97M-V in C-PCM": -88.3}, "energy_without_thermal_terms_by_ωB97M-V_kJ_per_mol": -164.5, "centre": "Mo6", "centre's_charge": 1.9, "centre's_neighbours": [{"atoms": "Mo6–N5", "group": "NH₃(Mo), which leaves", "length_ang": 4.032, "bond_order": 0, "charge": -0.77, "hydrogen_bonds_accepted": 0}, {"atoms": "Mo6–O7", "group": "O", "length_ang": 1.728, "bond_order": 1.54, "charge": -0.73, "hydrogen_bonds_accepted": 1}, {"atoms": "Mo6–O8", "group": "O", "length_ang": 1.747, "bond_order": 1.41, "charge": -0.76, "hydrogen_bonds_accepted": 2}, {"atoms": "Mo6–O9", "group": "O", "length_ang": 1.719, "bond_order": 1.61, "charge": -0.71, "hydrogen_bonds_accepted": 0}, {"atoms": "Mo6–O14", "group": "O(P)", "length_ang": 1.942, "bond_order": 0.58, "charge": -0.94, "hydrogen_bonds_accepted": 0}]}], "barrier": {"at_25_C_kJ_per_mol": {"ωB97M-V": 21.0, "PBE0-D3(BJ)": 15.6, "r²SCAN-D4": 20.6, "LC-ωPBE-D3(BJ)": 23.1, "ωB97M-V in C-PCM": 33.5}, "range_over_the_methods_kJ_per_mol": 17.9, "that_range_as_percent_of_ωB97M-V's_barrier": 85, "by_ωB97M-V_it_runs": "from intermediate 2 to held point 1", "its_parts_by_ωB97M-V_kJ_per_mol": {"energy_in_a_vacuum": 54.6, "the_continuum": -22.1, "zero_point_energy": -6.6, "thermal_enthalpy": 2.6, "minus_T_times_entropy": -7.4}, "the_same_rise_by_the_structures'_B3LYP-D4_kJ_per_mol": 14.0}, "rates": [{"celsius": 25, "barrier_by_ωB97M-V_kJ_per_mol": 21.0, "log10_of_the_rate_per_second_with_1_mol_per_L_of_etchant": {"ωB97M-V": 9.1, "PBE0-D3(BJ)": 10.1, "r²SCAN-D4": 9.2, "LC-ωPBE-D3(BJ)": 8.8, "ωB97M-V in C-PCM": 6.9}}, {"celsius": 80, "barrier_by_ωB97M-V_kJ_per_mol": 20.1, "log10_of_the_rate_per_second_with_1_mol_per_L_of_etchant": {"ωB97M-V": 9.9, "PBE0-D3(BJ)": 10.7, "r²SCAN-D4": 10.0, "LC-ωPBE-D3(BJ)": 9.6, "ωB97M-V in C-PCM": 8.0}}, {"celsius": 160, "barrier_by_ωB97M-V_kJ_per_mol": 34.1, "log10_of_the_rate_per_second_with_1_mol_per_L_of_etchant": {"ωB97M-V": 8.8, "PBE0-D3(BJ)": 9.0, "r²SCAN-D4": 10.0, "LC-ωPBE-D3(BJ)": 10.2, "ωB97M-V in C-PCM": 9.2}}], "another_path": {"mechanism": "binding first: the metal takes a new group, beside its waters or in place of one, and the bond breaks afterwards", "points": ["the reactants' complex", {"point": "saddle 3", "what": "Between the two ends of its descents, Mo6–O12 forms and H29 moves from O12 to O3.", "unstable_mode_per_cm": "926i", "that_mode_mostly_changes": ["O3–H29", "O12–H29"], "free_energy_at_25_C_kJ_per_mol": {"ωB97M-V": 7.2, "PBE0-D3(BJ)": 11.9, "r²SCAN-D4": -6.5, "LC-ωPBE-D3(BJ)": -2.4, "ωB97M-V in C-PCM": -9.1}, "energy_without_thermal_terms_by_ωB97M-V_kJ_per_mol": -72.2, "centre": "Mo6", "centre's_charge": 1.86, "centre's_neighbours": [{"atoms": "Mo6–N5", "group": "NH₂(Mo), which leaves", "length_ang": 2.196, "bond_order": 0.44, "charge": -0.94, "hydrogen_bonds_accepted": 0}, {"atoms": "Mo6–O7", "group": "O", "length_ang": 1.699, "bond_order": 1.77, "charge": -0.57, "hydrogen_bonds_accepted": 0, "angle_from_the_leaving_atom": 91}, {"atoms": "Mo6–O8", "group": "O", "length_ang": 1.692, "bond_order": 1.8, "charge": -0.56, "hydrogen_bonds_accepted": 0, "angle_from_the_leaving_atom": 93}, {"atoms": "Mo6–O9", "group": "OH₂", "length_ang": 2.195, "bond_order": 0.29, "charge": -0.75, "hydrogen_bonds_accepted": 0, "angle_from_the_leaving_atom": 79}, {"atoms": "Mo6–O12", "group": "OH(P)", "length_ang": 2.614, "bond_order": 0.1, "charge": -0.93, "hydrogen_bonds_accepted": 0, "angle_from_the_leaving_atom": 84}, {"atoms": "Mo6–O16", "group": "OH", "length_ang": 1.905, "bond_order": 0.8, "charge": -0.79, "hydrogen_bonds_accepted": 0, "angle_from_the_leaving_atom": 155}], "other_changing_bonds": [{"atoms": "O3–H29", "length_ang": 1.231, "bond_order": 0.39}, {"atoms": "O12–H29", "length_ang": 1.185, "bond_order": 0.43}], "other_imaginary_modes_counted_as_real_per_cm": ["49i"]}, "intermediate 2", "held point 1", "the products' complex"], "barrier_at_25_C_kJ_per_mol": {"ωB97M-V": 21.0, "PBE0-D3(BJ)": 15.6, "r²SCAN-D4": 20.6, "LC-ωPBE-D3(BJ)": 23.1, "ωB97M-V in C-PCM": 33.5}}, "net_reaction": {"about": "That bond's reaction with the neutral reagent, between separate molecules in the continuum with no explicit water, each at 1 mol/L but for water, which is pure. The form of [NH2][Mo](=[O])(=[O])[OH] that is used has NH₃(Mo) and O(Mo) in place of the named form's NH₂(Mo) and OH(Mo), since none was found that is clearly lower by ωB97M-V. Against eight measured equilibria, ωB97M-V's net reactions are 28 kJ/mol (109%) too favourable for the four in which HF replaces a borate's OH, and 6 (47%) off on average for the rest.", "smiles": "O=P(O)(O)O + [O]=[Mo](=[O])([OH])[NH][Mo](=[O])(=[O])[OH] >> O=P(O)(O)[O][Mo](=[O])(=[O])[OH] + [NH2][Mo](=[O])(=[O])[OH]", "free_energy_at_25_C_kJ_per_mol": {"ωB97M-V": -55.5, "PBE0-D3(BJ)": -52.8, "r²SCAN-D4": -56.5, "LC-ωPBE-D3(BJ)": -61.0, "CCSD(T)": -65.5, "ωB97M-V in C-PCM": -45.8}, "energy_without_thermal_terms_by_ωB97M-V_kJ_per_mol": -63.3}, "starts_in_the_search": 10499, "doubts": ["Some of these results are doubtful; see the notes after them."], "series": ["MO₂(OH)–NHMO₂OH, in which what changes is the element M", "MoO₂(OH)–NHMoO₂OH with each etchant"], "structures_ang": {"the separate cluster": ["O 0.164 -0.481 -2.992", "Mo 0.051 0.493 -1.607", "O 1.577 1.134 -1.212", "O -1.147 1.915 -1.856", "N -0.518 -0.642 -0.127", "Mo -0.017 -0.482 1.750", "O 0.111 1.175 2.108", "O -1.243 -1.191 2.688", "O 1.590 -1.389 2.093", "H -1.884 1.821 -2.487", "H -1.121 -1.439 -0.374", "H 2.438 -0.914 2.017"], "the reactants' complex": ["O 1.814 -1.586 0.846", "Mo 0.237 -1.512 1.569", "O 0.102 0.113 2.220", "O 0.231 -2.710 2.798", "N -0.796 -1.913 -0.232", "Mo -1.951 -0.470 -1.459", "O -3.248 -0.584 -0.356", "O -2.252 -1.638 -2.650", "O -1.135 1.186 -0.089", "O 3.247 0.391 -0.010", "P 2.410 1.713 0.071", "O 1.892 1.889 1.539", "O 1.333 1.807 -0.957", "O 3.444 2.875 -0.150", "O 0.217 -0.305 -2.195", "O -2.264 1.087 -2.511", "O -2.207 -1.568 2.084", "H -2.367 -1.151 2.946", "H -0.115 -2.320 -0.881", "H -0.275 1.573 -0.391", "H 2.735 -0.432 0.289", "H -1.483 -2.653 -0.041", "H -0.981 0.964 0.852", "H 0.742 0.445 -1.811", "H 0.256 -0.195 -3.159", "H -2.223 1.951 -2.065", "H 4.207 2.900 0.455", "H 1.194 1.219 1.841", "H -2.763 -1.077 1.448"], "saddle 1": ["O 1.207 -1.552 1.219", "Mo -0.475 -1.978 1.441", "O -1.258 -0.934 2.569", "O -0.599 -3.602 1.979", "N -1.451 -1.850 -0.391", "Mo -1.785 0.076 -1.433", "O -2.709 0.544 -0.086", "O -2.847 -0.580 -2.570", "O 0.220 -0.411 -1.993", "O 2.216 0.820 1.263", "P 1.609 1.748 0.164", "O 0.050 1.747 0.308", "O 1.954 1.418 -1.246", "O 2.185 3.137 0.655", "O 1.646 -2.533 -1.422", "O -1.314 1.732 -2.230", "O -0.924 1.771 2.647", "H -0.350 1.813 1.261", "H -1.015 -2.525 -1.034", "H 0.716 -1.267 -1.798", "H 1.838 -0.123 1.272", "H -2.406 -2.203 -0.236", "H 0.892 0.320 -1.833", "H 2.514 -2.493 -1.855", "H 1.812 -2.336 -0.479", "H -0.842 2.359 -1.651", "H 2.017 3.885 0.055", "H -1.113 0.806 2.738", "H -1.788 2.211 2.688"], "intermediate 1": ["O 0.488 -2.887 1.418", "Mo -1.206 -2.602 1.137", "O -1.887 -1.553 2.334", "O -2.043 -4.098 1.156", "N -1.481 -1.780 -0.761", "Mo -1.302 0.342 -1.328", "O -2.314 0.852 -0.068", "O -2.310 0.170 -2.673", "O 0.381 -0.692 -2.447", "O 2.187 -0.939 1.709", "P 1.929 -0.009 0.475", "O 0.357 0.226 0.396", "O 2.399 -0.556 -0.827", "O 2.584 1.329 0.920", "O 1.527 3.324 -0.250", "O -0.321 1.943 -1.736", "O -0.645 0.838 2.584", "H -1.196 0.024 2.687", "H -0.883 -2.304 -1.413", "H 0.566 -0.277 -3.305", "H 1.604 -1.763 1.686", "H -2.445 -2.021 -1.031", "H 1.244 -0.683 -1.930", "H 0.796 2.890 -0.756", "H 1.091 3.919 0.380", "H 0.036 2.018 -2.638", "H 2.197 2.174 0.461", "H -0.078 0.544 1.319", "H -1.275 1.572 2.502"], "saddle 2": ["O 0.471 -2.833 1.602", "Mo -1.223 -2.570 1.308", "O -1.914 -1.481 2.468", "O -2.052 -4.070 1.376", "N -1.477 -1.819 -0.618", "Mo -1.344 0.299 -1.235", "O -2.370 0.821 0.009", "O -2.355 0.054 -2.568", "O 0.332 -0.741 -2.382", "O 2.171 -0.857 1.738", "P 1.880 0.040 0.483", "O 0.316 0.250 0.419", "O 2.373 -0.524 -0.806", "O 2.530 1.394 0.903", "O 1.489 3.349 -0.371", "O -0.416 1.910 -1.726", "O -0.657 0.867 2.549", "H -1.213 0.055 2.701", "H -0.840 -2.336 -1.238", "H 1.206 -0.703 -1.886", "H 1.586 -1.677 1.765", "H -2.422 -2.102 -0.912", "H 0.487 -0.340 -3.252", "H 0.772 2.885 -0.870", "H 2.066 3.734 -1.049", "H -0.149 1.984 -2.659", "H 2.179 2.212 0.383", "H -0.147 0.593 1.417", "H -1.278 1.607 2.449"], "intermediate 2": ["O -3.009 0.250 2.989", "Mo -1.603 0.010 2.039", "O -0.331 0.969 2.769", "O -1.243 -1.682 2.078", "N -2.295 0.618 0.155", "Mo -0.901 0.799 -1.526", "O -0.536 2.417 -1.120", "O -2.144 0.893 -2.679", "O 0.565 0.264 -2.613", "O 2.022 0.377 1.931", "P 1.766 -0.154 0.486", "O 2.217 -1.635 0.379", "O 2.704 0.605 -0.490", "O 0.295 0.011 0.158", "O 2.167 3.071 -0.660", "O -1.413 -1.464 -1.460", "O 0.101 -3.051 0.201", "H 0.094 -4.021 0.227", "H -2.770 1.524 0.259", "H 1.475 0.343 -2.274", "H 1.152 0.650 2.393", "H -3.030 -0.045 -0.120", "H 2.550 1.636 -0.528", "H 1.191 3.024 -0.754", "H 2.326 3.563 0.162", "H -1.553 -1.856 -2.337", "H -0.824 -2.083 -0.964", "H 1.437 -2.301 0.310", "H -0.408 -2.731 0.988"], "held point 1": ["O -3.503 0.520 2.733", "Mo -2.274 -0.229 1.819", "O -0.780 0.903 1.794", "O -1.812 -1.751 2.461", "N -2.950 -0.522 0.059", "Mo -0.374 0.681 -2.196", "O -1.072 -0.501 -3.199", "O 0.884 1.368 -3.097", "O -1.890 1.825 -2.158", "O 1.415 -0.361 1.423", "P 1.581 -0.907 0.042", "O 1.720 -2.458 -0.021", "O 2.891 -0.422 -0.671", "O 0.367 -0.524 -0.866", "O 2.896 2.215 -0.482", "O 0.128 2.200 -0.505", "O -0.157 -3.671 1.241", "H -0.726 -3.005 1.688", "H -3.719 0.007 -0.356", "H -1.748 2.670 -1.696", "H 0.115 0.416 1.711", "H -2.625 -1.279 -0.545", "H 2.997 0.578 -0.641", "H 3.374 2.559 0.290", "H 3.237 2.715 -1.242", "H -0.244 1.906 0.357", "H 1.105 2.275 -0.384", "H 0.177 -4.241 1.951", "H 0.988 -2.965 0.493"], "the products' complex": ["O -3.401 1.059 1.407", "Mo -2.764 0.563 -0.310", "O -3.163 1.933 -1.228", "O -3.811 -0.659 -0.852", "N -1.216 -0.044 -1.759", "Mo 2.552 1.170 -0.994", "O 3.108 1.739 0.540", "O 1.035 1.953 -1.368", "O 3.711 1.561 -2.202", "O 2.564 -3.212 -0.450", "P 1.699 -1.937 -0.110", "O 0.280 -2.218 -0.468", "O 1.946 -1.652 1.400", "O 2.300 -0.755 -0.933", "O 1.094 0.585 2.236", "O -0.859 1.650 0.470", "O -1.620 -1.009 0.926", "H -2.216 -1.653 1.340", "H -0.694 -0.891 -1.487", "H -0.155 1.889 -0.195", "H 3.518 -3.140 -0.268", "H -0.516 0.689 -1.930", "H -1.676 -0.239 -2.653", "H 1.808 1.160 1.892", "H 0.310 0.847 1.705", "H -3.382 0.425 2.145", "H -1.108 2.479 0.910", "H -0.907 -1.541 0.477", "H 1.564 -0.753 1.761"], "saddle 3": ["O 1.810 -1.585 0.420", "Mo 0.192 -2.111 0.741", "O -0.221 -1.245 2.254", "O 0.127 -3.767 1.153", "N -1.477 -1.079 -0.159", "Mo -2.053 1.024 0.103", "O -2.798 0.676 1.590", "O -3.273 0.924 -1.065", "O -0.342 1.211 -1.259", "O 2.468 0.611 1.813", "P 1.387 1.725 1.517", "O -0.013 1.090 1.737", "O 1.527 2.374 0.184", "O 1.660 2.809 2.636", "O 0.645 -0.703 -2.900", "O -1.732 2.893 0.280", "O 0.128 -2.849 -1.409", "H 0.388 -2.140 -2.060", "H -1.501 -1.263 -1.166", "H 0.440 1.680 -0.846", "H 2.338 -0.222 1.277", "H -2.298 -1.575 0.215", "H 0.009 0.481 -1.832", "H 0.732 -3.596 -1.554", "H 1.588 -0.545 -3.072", "H -1.434 3.391 -0.501", "H 1.575 2.497 3.554", "H 0.219 -0.678 -3.773", "H -0.088 -0.028 2.122"]}, "notes_on_the_results": {"doubts": ["The highest point of the climb is held point 1, and no saddle, so the barrier is only a rough one."]}, "run_times": ["search by a learned potential (OrbMol-v2) plus a model of solvation (29 atoms): 691 s on 32 vCPUs (AMD EPYC).", "convergence of saddles, with the descents to their ends, by B3LYP-D4 in C-PCM water, in PySCF, 7 runs (29 atoms): 812 to 3,440 s each on 16 vCPUs (AMD EPYC, Intel Xeon).", "relaxation of the lowest candidates by B3LYP-D4 in C-PCM water, in PySCF, 8 runs (29 atoms): 552 to 1,818 s each on 16 vCPUs (AMD EPYC, Intel Xeon).", "search by a learned potential (OrbMol-v2) plus a model of solvation, 9 runs (8 to 29 atoms): 18 to 2,106 s each on 16 vCPUs (AMD EPYC, Intel Xeon).", "vibrations by B3LYP-D4 in C-PCM water, in PySCF, 9 runs (29 atoms): 1,298 to 2,251 s each on 32 vCPUs (AMD EPYC, Intel Xeon).", "def2-TZVPD single points in PySCF, in four functionals in SMD water, and in ωB97M-V also in C-PCM and a vacuum, 14 runs (29 atoms): 1,509 to 2,542 s each on 8 vCPUs (AMD EPYC, Intel Xeon).", "relaxed scan of a bond by B3LYP-D4 in C-PCM water, in PySCF (29 atoms): 3,428 s on 16 vCPUs (AMD EPYC).", "relaxation of the lowest candidates by B3LYP-D4 in C-PCM water, in PySCF, 2 runs (12 atoms): 277 to 607 s each on 8 vCPUs (AMD EPYC).", "vibrations by B3LYP-D4 in C-PCM water, in PySCF, 4 runs (12 to 17 atoms): 150 to 234 s each on 16 vCPUs (AMD EPYC).", "relaxation of the lowest candidates by B3LYP-D4 in C-PCM water, in PySCF, 4 runs (8 to 17 atoms): 46 to 276 s each on 4 vCPUs (AMD EPYC, Intel Xeon).", "def2-TZVPD single points in PySCF, in four functionals in SMD water, and in ωB97M-V also in C-PCM and a vacuum, 6 runs (8 to 17 atoms): 158 to 563 s each on 4 vCPUs (AMD EPYC, Intel Xeon).", "search by a learned potential (OrbMol-v2) plus a model of solvation, 2 runs (8 atoms): 34 to 161 s each on 4 vCPUs (AMD EPYC).", "vibrations by B3LYP-D4 in C-PCM water, in PySCF, 2 runs (8 atoms): 79 to 119 s each on 4 vCPUs (AMD EPYC)."]}